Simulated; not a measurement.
{"formula": "Nb9WO25", "space_group": "C2", "property": "relaxed structure and formation energy", "method": {"name": "r²SCAN+U (U = 3 eV on W)", "program": "dft", "known_error": "On oxides and halides with a U in our tests, it missed measured formation enthalpies by 0.03 eV per atom and volumes by 1% on average. Its competing phases and elements may have used any of our builds. Put on one zero, their energies agreed within 0.13 meV per atom in nine of ten, but about one magnetic run in fifty ended in another state."}, "notes": ["A learned potential took the relaxation's first steps, and DFT finished it. No distortion of lower symmetry was looked for, except any that an order of spins or orbitals brings, so the crystal may be unstable against one.", "The values with spin–orbit coupling rest on a further run, with no atom moved and the spins started along c. All the others leave it out.", "The hull is built from a list of measured and predicted phases of these elements, in the same method. Most of those were relaxed by a learned potential and then loosely by DFT, which in a few left the potential's cell as it was.", "The energies of the metals with a U, and of O₂, F₂ and Cl₂, each have a shift that is fitted to measured formation enthalpies.", "The states at the Fermi level are averaged over about 0.1 eV.", "A label such as Nb1 counts that element's sites, in the structure's order.", "The formation energy is relative to bcc Nb, W's fitted energy and O₂'s fitted energy.", "The formation energy isn't corrected for spin–orbit coupling.", "r²SCAN+U can choose the wrong magnetic order, or give one to a crystal that really has none."], "caution": "Some of these results are doubtful; see the notes after them.", "structure": {"cell": {"a": 22.495, "b": 3.821, "c": 15.907, "beta": 135}, "sites": [["Nb", "2a", 0, 0, 0], ["Nb", "4c", 0.0968, 0.9741, 0.3178], ["Nb", "4c", 0.1243, 0.9631, 0.8076], ["Nb", "4c", 0.1833, 0.4779, 0.559], ["Nb", "4c", 0.2209, 0.9673, 0.1242], ["W", "2b", 0, 0.2204, 0.5], ["O", "2a", 0, 0.4793, 0], ["O", "4c", 0.0157, 0.97, 0.7371], ["O", "4c", 0.0498, 0.9763, 0.1672], ["O", "4c", 0.0573, 0.4738, 0.4832], ["O", "4c", 0.0741, 0.9672, 0.6314], ["O", "4c", 0.1111, 0.4737, 0.3633], ["O", "4c", 0.1173, 0.9721, 0.0675], ["O", "4c", 0.1486, 0.4666, 0.8076], ["O", "4c", 0.159, 0.9744, 0.5104], ["O", "4c", 0.1769, 0.9675, 0.9639], ["O", "4c", 0.213, 0.973, 0.3899], ["O", "4c", 0.2214, 0.4705, 0.7057], ["O", "4c", 0.2479, 0.9675, 0.859]], "relaxed_in": "r²SCAN+U (U = 3 eV on W)", "before_relaxation": {"source": "a guess, made by putting other elements into another crystal's structure, and relaxing or resizing it with learned potentials", "space_group": "C2", "cell": {"a": 22.435, "b": 3.824, "c": 15.863, "beta": 134.99}, "sites": [["Nb", "2a", 0, 0, 0], ["Nb", "4c", 0.0983, 0.9678, 0.3189], ["Nb", "4c", 0.1234, 0.96, 0.8056], ["Nb", "4c", 0.1822, 0.4763, 0.5589], ["Nb", "4c", 0.2204, 0.9632, 0.1219], ["W", "2b", 0, 0.218, 0.5], ["O", "2a", 0, 0.4723, 0], ["O", "4c", 0.0151, 0.9674, 0.7359], ["O", "4c", 0.0499, 0.9643, 0.1664], ["O", "4c", 0.0562, 0.4717, 0.4813], ["O", "4c", 0.075, 0.9648, 0.6311], ["O", "4c", 0.1109, 0.4691, 0.3624], ["O", "4c", 0.1163, 0.9617, 0.0664], ["O", "4c", 0.1491, 0.4641, 0.8075], ["O", "4c", 0.1584, 0.9715, 0.5095], ["O", "4c", 0.1781, 0.967, 0.9641], ["O", "4c", 0.214, 0.97, 0.392], ["O", "4c", 0.2208, 0.4696, 0.7057], ["O", "4c", 0.2487, 0.965, 0.8597]]}}, "values": {"formation_energy_eV_per_atom": -2.908, "energy_above_hull_meV_per_atom": 0, "band_gap_eV": 0.0, "states_at_fermi_level_per_eV_per_atom": 0.14, "unenhanced_sommerfeld_coefficient_mJ_per_K2_per_mol_of_atoms": 0.34, "density_g_per_cm3": 4.88, "volume_Å3_per_atom": 13.81, "magnetic_order": "ferromagnetic", "kind_of_order_is_decided_in_this_method": false, "net_moment_μB_per_formula_unit": 0.93, "band_gap_with_spin_orbit_eV": 0.0, "states_at_fermi_level_with_spin_orbit_per_eV_per_atom": 0.15, "dimensions_of_bonding": 3, "is_polar": true, "nearest_neighbours_Å": {"W–O": 1.78, "Nb–O": 1.81}, "neighbours": {"Nb1": "6 O (1 at 1.83, 1 at 1.99 and 4 at 2.03 Å) [NbO₆ octahedron, uneven bonds, angles 87 to 93°]", "Nb2 and Nb5": "6 O (5 at 1.81 to 2.01 and 1 at 2.30 Å) [NbO₆ octahedron, uneven bonds, angles 74 to 107°]", "Nb3 and Nb4": "6 O at 1.83 to 2.28 Å [NbO₆ octahedron, uneven bonds, angles 74 to 105°]", "W": "4 O at 1.78 Å [WO₄ tetrahedron, angles 107 to 114°]", "O1, O2, O10, O11 and O12": "2 Nb at 1.83 to 2.01 Å (172 to 180° apart)", "O3 and O7": "2 Nb (1 at 1.81 and 1 at 2.03 Å) (177° apart)", "O4 and O5": "1 W at 1.78 Å and 1 Nb at 2.16 Å (W–O–Nb 137°)", "O6, O8, O9 and O13": "3 Nb (2 at 1.97 to 2.00 and 1 at 2.28 to 2.30 Å, the nearest two 148° apart)"}, "shortest_distances_of_other_pairs_Å": {"Nb–Nb": 3.4, "Nb–W": 3.66, "W–W": 3.82}, "lowest_mixture_of_other_formulas": [{"formula": "Nb12WO33", "space_group": "C2", "share_of_atoms": 0.986, "formation_energy_eV_per_atom": -2.929, "structure_is_from": "the Materials Project"}, {"formula": "WO2", "space_group": "P4_2/mnm", "share_of_atoms": 0.011, "formation_energy_eV_per_atom": -1.988, "structure_is_from": "the Materials Project"}, {"formula": "W", "share_of_atoms": 0.004}], "energy_above_that_mixture_meV_per_atom": 0}, "notes_on_the_results": {"notes": ["A rougher run with slight opposed spins ended close enough in energy to parallel spins that those may not be the lowest, so the kind of order isn't decided.", "Through its 6 O, Nb1 shares corners with 6 Nb (Nb–O–Nb 177 to 180°). Through their 6 O, Nb2 and Nb5 each share edges with 2 Nb, and corners with 5 Nb (Nb–O–Nb 148 to 177°). Through their 6 O, Nb3 and Nb4 each share edges with 2 Nb, and corners with 4 Nb (Nb–O–Nb 148 to 174°) and 1 W. Through its 4 O, W shares corners with 4 Nb.", "Another structure of this formula, one built by analogy with a form of Nb₉AsO₂₅, in space group P4/n, is level with the crystal, and has nearly the same volume.", "The relaxed crystal is itself among the listed phases, one built by analogy with a form of Nb₉VO₂₅.", "The lowest calculated mixture of competing phases rests on the fitted energy of W, with which that metal's compounds are usually off by 0.1 eV for each of its atoms, and seldom by over 0.3. Alloys and other metal-rich compounds of W are left out in r²SCAN+U, and one of them might lower the mixture.", "Occupations of the d shells' natural orbitals, out of 1 for each spin, with U = 3 eV on W: W, 0.38, 0.36 × 4 in both spins.", "Its Fermi level lies about 0.2 eV above a gap of about 2.7 eV, with 1 electron between them for every 35 atoms. A functional without exact exchange, or a high symmetry, can spread out a carrier that the real crystal traps.", "The crystal comes out as a metal with its U, which suits insulators: a U favours moments, and an order of charges or orbitals that would open a gap can be missed."]}, "run_times": {"relaxation_and_ground_state": ["The learned potential PET-MAD, first guess at the structure, which DFT may not use (35 atoms): 21 s on 4 vCPUs (AMD EPYC).", "r²SCAN+U single point, 12 runs: from 13 s (35 atoms, 40 k-points, light settings) to 42 s (70 atoms, 20 k-points, spin-polarised, light settings) on 16 vCPUs (AMD EPYC), summing to 5.1 min.", "r²SCAN+U relaxation, 4 runs (35 atoms): from 66 s (80 k-points, 7 steps) to 2.7 min (80 k-points, spin-polarised, 9 steps) on 16 vCPUs (AMD EPYC), summing to 7.2 min.", "r²SCAN+U single point with band energies, 2 runs (35 atoms, 240 k-points, spin-polarised): 2.0 min (bands at 20 k-points) and 4.2 min (bands at 168 k-points) on 16 vCPUs (AMD EPYC).", "r²SCAN+U single point with density of states (35 atoms, 40 k-points, 320-point k-mesh for the density of states, spin-polarised): 92 s on 16 vCPUs (AMD EPYC).", "r²SCAN+U+SOC single point with density of states (35 atoms, 40 k-points, 320-point k-mesh for the density of states): 22 min on 16 vCPUs (AMD EPYC).", "Together these used 11 vCPU-hours."]}}